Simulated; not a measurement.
{"formula": "Ca3CuAl3Sn2", "space_group": "P-62m", "property": "plasma frequency and Fermi velocity", "method": {"name": "r²SCAN", "program": "The DFT code and BoltzTraP2 26.3.1", "known_error": "In our tests on 28 metals, its plasma frequencies missed the measured ones by 13% in the median and were mostly too high, most of all in the magnets Fe and FeSn, at 1.7 and 2.6 times the measured."}, "notes": ["BoltzTraP2 interpolated the bands from 231 irreducible k-points. The sums over the Fermi surface are at 300 K, without spin–orbit coupling. The plasma frequency is Drude's, unscreened. All electrons are taken to have one mean free path λ, which isn't calculated. Correlations that make electrons heavier are left out."], "structure": {"cell": {"a": 7.264, "c": 4.462}, "sites": [["Ca", "3f", 0.4068, 0, 0], ["Cu", "1a", 0, 0, 0], ["Al", "3g", 0.7783, 0, 0.5], ["Sn", "2d", "1/3", "2/3", 0.5]], "relaxed_in": "r²SCAN", "starting_structure": "a calculated one from the Alexandria database"}, "values": {"plasma_frequency_eV": 2.98, "rms_fermi_velocity_1e5_m_per_s": 5.55, "resistivity_times_mean_free_path_1e-16_ohm_m2": 32.8, "lowest_plasma_frequency_eV": 2.98, "highest_plasma_frequency_eV": 2.99, "resistivity_times_mean_free_path_along_best_axis_1e-16_ohm_m2": 29.6, "resistivity_times_mean_free_path_along_worst_axis_1e-16_ohm_m2": 34.6}, "ground_state": {"method": "r²SCAN", "program": "dft", "energy_above_hull_meV_per_atom": 68, "magnetic_order": "none"}, "notes_on_the_results": {"notes": ["The plasma frequency is 2.99 eV in the ab plane and 2.98 along c, with a root mean square of 2.98. On their own k-mesh, these sums have 0.25 states per eV and atom at the Fermi level.", "The resistivity times λ is 34.6 × 10⁻¹⁶ Ω m² in the ab plane and 29.6 along c, with a harmonic mean of 32.8."]}, "run_times": {"this_property": ["r²SCAN single point with band energies, 2 runs (9 atoms, 324 k-points): 23 s (bands at 48 k-points) and 31 s (bands at 96 k-points) on 4 vCPUs (AMD EPYC).", "r²SCAN single point with band energies, 3 runs (9 atoms, 324 k-points): from 11 s (bands at 231 k-points) to 16 s (bands at 320 k-points) on 16 vCPUs (AMD EPYC), summing to 42 s.", "BoltzTraP2, band interpolation and Boltzmann transport, 3 runs (9 atoms, 5 bands): from 5 s (48 irreducible k-points) to 5 s (231 irreducible k-points) on 4 vCPUs (AMD EPYC), summing to 15 s.", "Together these used 16 vCPU-minutes."]}}